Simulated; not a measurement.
{"formula": "AuGa5Te8", "space_group": "C2", "property": "Mössbauer parameters", "of": {"nucleus": "197Au"}, "method": {"name": "r²SCAN+rVV10", "program": "dft", "known_error": "Those of linear gold(I) were 11 to 38% too small, and those of square-planar gold(III) up to 1.9 mm/s off, most of all where the measured one is near zero."}, "notes": ["Spin–orbit coupling is left out, which can move the gradients at and beside Au and Te. In our tests it moved some heavy elements' by next to nothing, and Bi's in Bi₂Se₃ by over half.", "The remaining notes are on the crystal's structure and ground state.", "The ground state's two gaps alone don't show whether spin–orbit coupling has inverted the bands.", "Without spin–orbit coupling, a narrow gap in r²SCAN+rVV10 of a compound of Sb, Te, Hg or Tl can be too wide as well as too narrow.", "With spin–orbit coupling a gap in r²SCAN+rVV10 is usually too narrow, unless the bands are inverted, so it needn't be nearer the real one than the gap without."], "structure": {"cell": {"a": 8.474, "b": 11.872, "c": 8.479, "beta": 90.29}, "sites": [["Au", "2a", 0, 0, 0], ["Ga", "2a", 0, 0.4861, 0], ["Ga", "2b", 0, 0.0105, 0.5], ["Ga", "2b", 0, 0.4974, 0.5], ["Ga", "4c", 0.2351, 0.2481, 0.2494], ["Te", "4c", 0.0079, 0.6304, 0.2475], ["Te", "4c", 0.0274, 0.1363, 0.7466], ["Te", "4c", 0.2448, 0.868, 0.4825], ["Te", "4c", 0.2492, 0.3596, 0.9846]], "relaxed_in": "r²SCAN+rVV10", "starting_structure": "a guess, made by putting other elements into another crystal's structure, and relaxing or resizing it with learned potentials"}, "values": {"sites": {"Au": {"isomer_shift_mm_per_s": null, "quadrupole_splitting_mm_per_s": 0.24, "Vzz_1e21_V_per_m2": 2.19, "asymmetry": 0.4, "Vzz_axis": "at 44° to its shortest bond (to Te)"}}}, "ground_state": {"method": "r²SCAN+rVV10", "program": "dft", "energy_above_hull_meV_per_atom": 4, "magnetic_order": "none"}, "notes_on_the_results": {"notes": ["The parameters are for atoms at rest. Velocities are for the γ ray of 77.3 keV. The splitting has the sign of eQVzz, for the ground level's tabulated quadrupole moment Q of +547 mb (Stone, IAEA, INDC(NDS)-0833, 2021).", "At Au the isomer shift comes out as −0.44 mm/s.", "By Löwdin's projections in the DFT code, Au's d orbitals hold 9.78 electrons, and dxy + dx²−y² − (dxz + dyz)/2 − dz² is −0.01, with z along the axis of Vzz. These counts move charge from anions to cations, so they compare only between sites with like neighbours, and to about 0.03 electron. A positive imbalance makes Vzz more positive, but uneven p orbitals, which aren't counted, often outweigh it.", "The isomer shift is against a source in Pt, from the density at the nucleus by a straight line that is fitted to the measured shifts of 12 sites. It misses those by nearly a fifth of their range, so the shift isn't given as a value."]}, "run_times": {"this_property": ["r²SCAN+rVV10 single point with electric field gradients (14 atoms, 5×5×5 k-mesh): 2.7 min on 4 vCPUs (Intel Xeon).", "r²SCAN+rVV10 single point (14 atoms, 5×5×5 k-mesh): 37 s on 16 vCPUs (AMD EPYC).", "Together these used 21 vCPU-minutes."]}}